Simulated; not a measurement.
{"formula": "Ra2LuPuO6", "space_group": "Fm-3m", "property": "electric field gradients and quadrupole couplings", "method": {"name": "r²SCAN+U (U = 1 eV on Pu)", "program": "dft", "known_error": "In our tests on 74 crystals, none a known magnet or with a U, 83 quadrupole couplings lay typically 10% from the measured ones, but small ones can be far off, and in four salts with nearly degenerate d orbitals Fe's Mössbauer splittings were mostly 1.6 to 3 times too large."}, "notes": ["The gradients are for atoms at rest. Vzz is the tensor's principal value of largest size. A coupling is the size of eQVzz/h, for the isotope's tabulated quadrupole moment Q (Stone, IAEA, INDC(NDS)-0833, 2021).", "Spin–orbit coupling is left out, which can move the gradients at and beside Lu and Pu. In our tests it moved some heavy elements' by next to nothing, and Bi's in Bi₂Se₃ by over half.", "We haven't compared a gradient at Ra with measurement, so the known error doesn't cover it.", "The gradients are those of the magnetic state, whose order, uneven filling of the orbitals or slight distortion can give a site a gradient or an asymmetry that the structure's symmetry forbids. Where it makes a site's atoms differ, the largest is given. An NQR line leaves out the hyperfine field of that order, which would split it.", "The remaining notes are on the crystal's structure and ground state.", "Nearly all the compounds of Ra from which the hull is built are copies of like elements' compounds, so a missing competing phase is likelier than usual.", "r²SCAN+U can choose the wrong magnetic order, or give one to a crystal that really has none."], "caution": "The crystal's structure or ground state is in some doubt; see the notes after the results.", "values": {"sites": {"Ra": {"Vzz_1e21_V_per_m2": 0.006, "asymmetry": 0.0}, "Lu": {"Vzz_1e21_V_per_m2": 0.014, "asymmetry": 0.0, "isotope": "175Lu", "quadrupole_coupling_size_MHz": 1.22, "highest_NQR_line_MHz": 0.261}, "Pu": {"Vzz_1e21_V_per_m2": null}, "O": {"Vzz_1e21_V_per_m2": 1.66, "asymmetry": 0.0, "Vzz_axis": "along ⟨100⟩ (along its bonds to Lu and Pu)", "isotope": "17O", "quadrupole_coupling_size_MHz": 1.03, "highest_NQR_line_MHz": 0.308}}}, "structure": {"cell": {"a": 8.704}, "sites": [["Ra", "8c", 0.25, 0.25, 0.25], ["Lu", "4a", 0, 0, 0], ["Pu", "4b", 0.5, 0.5, 0.5], ["O", "24e", 0.2537, 0, 0]], "relaxed_in": "r²SCAN+U (U = 1 eV on Pu)", "starting_structure": "a guess, made by putting other elements into another crystal's structure, with its cell estimated from like compounds, by learned potentials and a fit to DFT's volumes"}, "ground_state": {"method": "r²SCAN+U", "program": "dft", "energy_above_hull_meV_per_atom": 0, "magnetic_order": "antiferromagnetic"}, "notes_on_the_results": {"notes": ["In 10²¹ V/m², Vzz comes out as −0.02 (asymmetry 0.00) at Pu. That isn't given as a value, since the f shell may be partly filled, and this calculation can't be relied on for which of its orbitals are filled.", "Among the atoms of O, Vzz lies along 3 different directions.", "By Löwdin's projections, O's p orbital along the axis of Vzz holds 1.57 electrons, and the two across it 1.66 each on average. These counts move charge from anions to cations, so they compare only between sites with like neighbours, and to about 0.03 electron. In our tests an imbalance of under 0.2 electron followed the gradient poorly.", "The remaining notes are on the crystal's structure and ground state.", "The ground state's moments on plutonium are the spins alone, without the orbital moments that spin–orbit coupling brings. The real moments on plutonium, and their order, may be quite different, or they may vanish.", "The electrons with a U may settle in several states, and this is the lowest that a search found in this cell."]}, "run_times": {"this_property": ["r²SCAN+U single point with electric field gradients (20 atoms, 108 k-points, spin-polarised): 27 s on 16 vCPUs (Intel Xeon).", "r²SCAN+U single point (20 atoms, 108 k-points, spin-polarised): 9 s on 16 vCPUs (AMD EPYC).", "Together these used 9.6 vCPU-minutes."]}}